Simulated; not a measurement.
{"material": "amorphous SiO₂/largely crystalline HfO₂ with an oxide layer of 75% Pb and 25% Ce", "family": "dipole layers between amorphous silica and largely crystalline hafnia", "design": {"dopant": "Pb", "codopant": "Ce", "share": 25}, "added_cations_1e14_per_cm2": {"Ce": 1.81, "Pb": 5.44}, "method": "Learned potentials made this structure. NEP89 quenched the two films, and PET-MAD relaxed them, and then, with every mass set to 25 u, melted the middle of the stack at 5000 K, held it at 3200 K for 4.5 ps, cooled it to 1400 K in 9 ps and then to 100 K, and relaxed it. r²SCAN at 500 eV (PAW, Γ point, dipole correction) then relaxed it for up to 12 steps, towards 0.12 eV/Å. Atoms tagged 0 stayed where the potentials put them, and those tagged 2 moved as one body. The undoped stacks' and crystalline oxides' values were calculated beforehand in the DFT code, with the same PAW files. A threshold shift is the vacuum step of a blank, which is the same stack with a layer of HfO₂, less this stack's.", "check_against_measurements": "This method missed its check: for six elements, differences between mean shifts were 0.32 V off, where 0.25 was allowed and predicting no change gives 0.44. That supports a large change's direction, and not its size. The other quantities are unchecked. No measured shift was compared for Ce. No measured shift was compared for Pb.", "limits": "There is no silicon channel, gate metal or fixed charge, and the layer was put at the interface by hand. The potentials have no explicit long-range electrostatics. PET-MAD's energies favour large dipoles more than r²SCAN's do, so it probably exaggerates differences between layers. The slab's free faces can set its gap. The melt's height is fixed by an assumed volume for each oxide, which the added thickness mostly repeats.", "note": "This is one small glass. Its step scatters from glass to glass by 0.6 to 1.2 V, depending on the layer, so only the mean of many is a prediction. A state's shares are as the DFT code divides it among the atoms, and another division would give other shares.", "zero_of_the_shifts": "The blank only adds HfO₂ to HfO₂, which should shift nothing, yet its vacuum step lies 0.26 ± 0.05 V from that of the stack with no layer, for an unknown cause. So the zero of these shifts is unsure by about that much, and those from the blank were mostly more negative than the measured ones.", "threshold_shift_of_all_cells_V": {"mean": -0.707, "standard_error": 0.065, "cells": 122, "mean_from_the_stack_with_no_layer": -0.448}, "r2SCAN": {"vacuum_step_hafnia_less_silica_eV": -1.589, "slab_gap_eV": 1.032, "highest_filled_state_shares": {"O": 0.69, "Si": 0.04, "Hf": 0.0, "Pb": 0.27, "Ce": 0.0}, "lowest_empty_state_shares": {"O": 0.04, "Si": 0.0, "Hf": 0.0, "Pb": 0.0, "Ce": 0.95}, "threshold_shift_V": 0.621, "largest_force_left_eV_per_angstrom": 0.2, "dopants": {"Ce": {"effective_coordination_number": 6.29, "oxygen_bond_angstrom": 2.311, "share_of_its_oxygens_on_Si": 0.29, "share_of_its_oxygens_on_Hf": 0.79}, "Pb": {"effective_coordination_number": 3.38, "oxygen_bond_angstrom": 2.335, "share_of_its_oxygens_on_Si": 0.5, "share_of_its_oxygens_on_Hf": 0.5}}, "Si_O_Si_bridges": 43, "oxygens_on_one_Si": 10, "O_O_bonds": 0}, "structure_from_the_learned_potentials": {"cell_angstrom": [10.5, 10.5, 30.0], "elements": "O O O Si O O Si O O Si Si Si O O Si Si O Si O Si O Si Si Si O O Si O Si O O O Si Si O O Si O O Si O O Si O O O O O O O O O O Si O Si Si O O Si O O O O O O O O Si O O O O Hf Hf O O O O O O O O Hf Hf O O Hf O O O Hf O O O O Hf Hf O O O O Hf O Hf O O O Hf O Hf Hf O O O O O Hf Hf Hf O O O Hf Hf O O Hf O Hf O O O Hf O Hf O O O O Hf O Hf O Pb O O O O O Pb O O Pb O Pb Pb Pb O Ce Ce O", "tags": "011011110011110001000010000011011101011110111101000011001110011110001010212112212221211212111111112222111222212212111221122122111222221121122211111111111111111111", "positions_angstrom": [[9.99, 1.163, 5.524], [6.833, 1.214, 11.022], [3.632, 0.683, 14.399], [6.334, 0.602, 7.314], [10.184, 8.188, 9.466], [7.555, 5.289, 12.747], [8.679, 4.209, 13.086], [0.366, 9.348, 11.523], [8.33, 4.993, 8.017], [7.31, 4.896, 9.281], [0.163, 1.908, 9.49], [4.352, 8.528, 10.076], [8.227, 9.507, 10.732], [0.723, 3.0, 10.566], [10.016, 8.405, 7.905], [2.273, 7.023, 7.134], [2.165, 5.665, 6.236], [7.556, 6.643, 11.821], [5.89, 4.426, 8.6], [10.462, 2.546, 6.313], [2.137, 4.033, 8.305], [7.879, 7.685, 6.091], [3.474, 4.19, 12.167], [8.198, 4.75, 6.4], [9.816, 9.944, 7.404], [5.176, 10.099, 6.762], [4.969, 8.501, 6.984], [7.59, 0.715, 6.296], [8.02, 2.286, 10.95], [7.278, 6.183, 10.245], [8.616, 7.689, 7.528], [3.596, 2.596, 12.54], [0.761, 4.389, 11.428], [9.546, 8.573, 10.884], [2.608, 6.528, 8.659], [7.742, 3.652, 10.198], [9.007, 10.452, 6.079], [4.501, 5.031, 13.016], [3.462, 4.476, 10.525], [6.858, 10.264, 10.276], [2.076, 0.478, 12.213], [3.49, 7.952, 6.54], [4.066, 7.309, 17.632], [9.079, 7.329, 11.79], [9.224, 1.547, 10.16], [1.356, 2.072, 14.156], [8.546, 9.016, 5.327], [1.898, 4.481, 12.567], [6.987, 0.029, 8.679], [0.841, 7.789, 7.183], [8.214, 6.169, 5.557], [1.482, 3.083, 5.952], [0.906, 5.152, 16.995], [2.726, 1.503, 13.375], [6.249, 7.796, 6.246], [5.566, 3.624, 7.201], [2.412, 5.153, 9.477], [6.556, 7.649, 12.486], [1.114, 0.614, 9.673], [2.477, 4.132, 6.721], [10.492, 2.224, 7.896], [8.325, 2.696, 12.508], [5.462, 9.589, 10.663], [2.9, 9.363, 10.16], [9.05, 1.851, 16.209], [5.664, 2.043, 7.514], [4.088, 3.887, 6.573], [4.992, 8.235, 8.573], [1.692, 10.161, 10.852], [6.736, 4.058, 6.153], [1.044, 5.494, 10.295], [9.41, 3.754, 5.97], [3.606, 0.334, 22.659], [9.043, 0.351, 20.574], [2.194, 5.591, 23.144], [1.024, 1.798, 17.213], [2.491, 8.945, 20.99], [8.814, 2.092, 24.624], [8.816, 9.088, 24.625], [2.446, 5.623, 20.811], [1.078, 0.341, 22.859], [6.33, 3.842, 22.859], [0.757, 9.092, 24.671], [6.518, 5.531, 19.521], [10.11, 0.34, 24.251], [10.452, 3.681, 18.936], [5.034, 5.603, 20.936], [2.195, 9.091, 23.144], [3.924, 6.043, 16.698], [8.815, 5.592, 24.626], [2.494, 2.151, 21.005], [9.105, 3.747, 20.566], [2.795, 7.466, 18.741], [10.486, 0.298, 19.052], [7.754, 5.566, 21.096], [8.507, 9.159, 17.3], [3.897, 7.333, 20.596], [6.451, 2.175, 19.076], [8.858, 7.335, 22.666], [3.564, 9.089, 24.617], [8.858, 0.336, 22.668], [0.756, 2.092, 24.672], [1.218, 9.059, 19.321], [7.708, 3.905, 19.09], [1.086, 5.405, 19.088], [6.33, 0.343, 22.858], [3.605, 3.838, 22.661], [1.077, 3.841, 22.856], [4.858, 7.341, 24.246], [10.135, 9.888, 15.212], [7.446, 9.092, 23.152], [2.193, 2.092, 23.144], [7.746, 9.15, 20.851], [6.004, 2.091, 24.672], [5.137, 4.065, 18.901], [8.945, 4.042, 14.663], [7.71, 2.079, 20.999], [4.857, 0.34, 24.244], [10.11, 3.84, 24.25], [1.218, 2.031, 19.351], [2.521, 3.746, 18.943], [1.08, 7.34, 22.858], [6.331, 7.342, 22.861], [3.825, 3.865, 20.546], [4.858, 3.841, 24.245], [6.005, 5.59, 24.673], [5.006, 2.15, 20.606], [9.813, 0.198, 17.051], [5.014, 9.022, 20.546], [7.445, 2.092, 23.151], [3.563, 2.089, 24.614], [3.565, 5.592, 24.616], [0.758, 5.59, 24.67], [10.11, 7.34, 24.25], [5.319, 0.404, 18.852], [9.166, 7.304, 20.526], [3.607, 7.337, 22.659], [10.222, 5.505, 20.654], [10.25, 9.047, 20.756], [8.855, 3.839, 22.668], [7.445, 5.592, 23.153], [6.004, 9.093, 24.672], [4.007, 0.32, 20.512], [2.532, 0.308, 19.158], [3.983, 3.858, 16.899], [4.147, 7.246, 10.965], [1.005, 9.266, 17.268], [7.929, 0.684, 18.849], [7.791, 7.098, 19.041], [0.152, 7.272, 18.954], [4.506, 7.264, 13.136], [9.931, 4.683, 12.223], [6.097, 2.479, 17.089], [7.079, 2.22, 15.204], [5.225, 7.03, 18.807], [10.189, 0.585, 13.397], [10.078, 7.754, 16.279], [3.189, 0.072, 16.537], [10.275, 2.046, 20.832], [0.233, 3.414, 16.037], [6.647, 9.148, 18.738], [4.571, 8.704, 17.022]]}, "structure_after_r2SCAN": {"cell_angstrom": [10.5, 10.5, 30.0], "elements": "O O O Si O O Si O O Si Si Si O O Si Si O Si O Si O Si Si Si O O Si O Si O O O Si Si O O Si O O Si O O Si O O O O O O O O O O Si O Si Si O O Si O O O O O O O O Si O O O O Hf Hf O O O O O O O O Hf Hf O O Hf O O O Hf O O O O Hf Hf O O O O Hf O Hf O O O Hf O Hf Hf O O O O O Hf Hf Hf O O O Hf Hf O O Hf O Hf O O O Hf O Hf O O O O Hf O Hf O Pb O O O O O Pb O O Pb O Pb Pb Pb O Ce Ce O", "tags": "011011110011110001000010000011011101011110111101000011001110011110001010212112212221211212111111112222111222212212111221122122111222221121122211111111111111111111", "positions_angstrom": [[9.99, 1.163, 5.524], [6.883, 1.154, 11.052], [3.97, 0.77, 14.189], [6.334, 0.602, 7.314], [10.187, 8.106, 9.447], [7.71, 5.259, 12.833], [8.775, 4.111, 13.144], [0.451, 9.261, 11.443], [8.33, 4.993, 8.017], [7.31, 4.896, 9.281], [0.203, 1.876, 9.476], [4.394, 8.486, 10.069], [8.273, 9.463, 10.714], [0.859, 2.919, 10.545], [10.016, 8.405, 7.905], [2.273, 7.023, 7.134], [2.165, 5.665, 6.236], [7.623, 6.578, 11.868], [5.89, 4.426, 8.6], [10.462, 2.546, 6.313], [2.137, 4.033, 8.305], [7.879, 7.685, 6.091], [3.616, 4.115, 12.0], [8.198, 4.75, 6.4], [9.816, 9.944, 7.404], [5.176, 10.099, 6.762], [4.969, 8.501, 6.984], [7.59, 0.715, 6.296], [8.026, 2.278, 10.958], [7.3, 6.152, 10.295], [8.616, 7.689, 7.528], [3.727, 2.497, 12.214], [0.874, 4.292, 11.429], [9.586, 8.514, 10.864], [2.608, 6.528, 8.659], [7.729, 3.634, 10.2], [9.007, 10.452, 6.079], [4.715, 4.892, 12.818], [3.552, 4.492, 10.402], [6.891, 10.225, 10.266], [2.307, 0.284, 12.088], [3.49, 7.952, 6.54], [4.475, 6.535, 16.916], [9.136, 7.286, 11.801], [9.264, 1.574, 10.186], [1.576, 1.942, 13.893], [8.546, 9.016, 5.327], [2.067, 4.413, 12.509], [6.987, 0.029, 8.679], [0.841, 7.789, 7.183], [8.214, 6.169, 5.557], [1.482, 3.083, 5.952], [1.4, 4.466, 16.409], [2.952, 1.404, 13.13], [6.249, 7.796, 6.246], [5.566, 3.624, 7.201], [2.427, 5.152, 9.45], [6.617, 7.573, 12.563], [1.118, 0.548, 9.628], [2.477, 4.132, 6.721], [10.492, 2.224, 7.896], [8.27, 2.648, 12.546], [5.512, 9.53, 10.685], [2.936, 9.278, 9.995], [9.286, 1.089, 15.416], [5.664, 2.043, 7.514], [4.088, 3.887, 6.573], [4.992, 8.235, 8.573], [1.764, 10.061, 10.738], [6.736, 4.058, 6.153], [1.083, 5.444, 10.325], [9.41, 3.754, 5.97], [4.02, -0.529, 21.916], [9.429, -0.489, 19.842], [2.607, 4.728, 22.401], [1.275, 0.943, 16.555], [2.906, 8.132, 20.243], [9.228, 1.229, 23.88], [9.23, 8.225, 23.882], [2.875, 4.785, 20.112], [1.492, -0.522, 22.116], [6.743, 2.979, 22.116], [1.17, 8.229, 23.928], [6.931, 4.678, 18.759], [10.524, -0.523, 23.508], [10.858, 2.88, 18.184], [5.456, 4.752, 20.191], [2.608, 8.228, 22.401], [4.348, 5.345, 15.897], [9.229, 4.729, 23.883], [2.923, 1.238, 20.258], [9.494, 2.908, 19.827], [3.197, 6.627, 18.024], [10.907, -0.557, 18.404], [8.152, 4.695, 20.345], [8.761, 8.371, 16.456], [4.321, 6.484, 19.868], [6.842, 1.341, 18.309], [9.271, 6.472, 21.923], [3.978, 8.226, 23.874], [9.272, -0.527, 21.925], [1.17, 1.229, 23.929], [1.578, 8.206, 18.614], [8.133, 3.056, 18.314], [1.527, 4.613, 18.462], [6.744, -0.52, 22.115], [4.019, 2.975, 21.918], [1.491, 2.978, 22.113], [5.272, 6.478, 23.502], [10.524, 9.336, 14.551], [7.86, 8.229, 22.408], [2.606, 1.229, 22.4], [8.142, 8.318, 20.08], [6.418, 1.228, 23.929], [5.566, 3.207, 18.163], [9.171, 3.917, 14.678], [8.107, 1.218, 20.246], [5.271, -0.523, 23.501], [10.524, 2.977, 23.507], [1.625, 1.189, 18.628], [2.921, 2.896, 18.244], [1.493, 6.477, 22.115], [6.745, 6.479, 22.117], [4.265, 3.002, 19.802], [5.272, 2.978, 23.502], [6.418, 4.728, 23.93], [5.42, 1.304, 19.867], [10.062, -0.514, 16.448], [5.423, 8.155, 19.809], [7.858, 1.229, 22.407], [3.977, 1.226, 23.871], [3.978, 4.729, 23.872], [1.171, 4.727, 23.927], [10.524, 6.477, 23.507], [5.798, -0.454, 18.186], [9.565, 6.462, 19.801], [4.021, 6.474, 21.916], [10.624, 4.638, 19.98], [10.643, 8.21, 20.08], [9.269, 2.976, 21.925], [7.859, 4.729, 22.409], [6.418, 8.23, 23.929], [4.411, -0.538, 19.751], [2.982, -0.534, 18.307], [4.307, 3.11, 16.083], [4.185, 7.216, 10.972], [1.205, 8.415, 16.586], [8.429, -0.087, 18.024], [8.201, 6.258, 18.303], [0.569, 6.432, 18.347], [4.558, 7.068, 13.121], [10.033, 4.498, 12.23], [6.38, 1.554, 16.34], [7.076, 0.885, 14.491], [5.628, 6.17, 18.068], [10.302, 0.477, 13.14], [10.359, 7.138, 15.244], [3.23, -0.824, 15.8], [10.679, 1.234, 20.092], [0.344, 2.83, 15.701], [7.026, 8.262, 17.961], [4.993, 7.983, 16.446]]}, "run_times": ["melt and quench of 2 cells with the learned potential PET-MAD, 64 runs (162 atoms): 2,190 to 7,304 s each on 4 vCPUs (AMD EPYC, Intel Xeon).", "r²SCAN relaxation, 128 runs (162 atoms): 320 to 14,587 s each on 16 vCPUs (AMD EPYC, Intel Xeon).", "HSE06 single point, 3 runs (162 atoms): 591 to 923 s each on 16 vCPUs (AMD EPYC)."]}